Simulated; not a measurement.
{"formula": "ZrAl8C7", "space_group": "R-3m", "property": "dilute substitutional solute", "of": {"solute": "Y"}, "method": {"name": "r²SCAN supercell, relaxed in a fixed cell and corrected for its strain", "program": "dft", "known_error": "In pure non-magnetic metals, plain r²SCAN missed 22 measured heats of solution by 0.13 eV on average and up to 0.5, 32 changes of volume by 0.6 Å³ and up to 3.8, with transition metals' the worst, and 18 bindings with a vacancy by 0.07 eV and up to 0.2, and all three heats at saturation were 0.3 to 0.7 eV too high; no compound was checked."}, "notes": ["An element's sites are numbered in the order in which the structure lists them."], "caution": "Some of these results are doubtful; see the notes after them.", "structure": {"cell": {"a": 3.343, "c": 57.826}, "sites": [["Zr", "3a", 0, 0, 0], ["Al", "6c", 0, 0, 0.1839], ["Al", "6c", 0, 0, 0.2544], ["Al", "6c", 0, 0, 0.3733], ["Al", "6c", 0, 0, 0.4438], ["C", "3b", 0, 0, 0.5], ["C", "6c", 0, 0, 0.217], ["C", "6c", 0, 0, 0.3095], ["C", "6c", 0, 0, 0.4066]], "relaxed_in": "r²SCAN", "starting_structure": "a calculated one from the Materials Cloud three-dimensional crystals database, as copied in the data set Massive Atomic Diversity"}, "values": {"replaces": "Zr", "heat_of_solution_from_its_element_eV": -1.23, "chemical_potential_of_the_replaced_atom_for_that_heat_from_its_element_eV": -2.16, "heat_of_solution_at_saturation_eV": 0.64, "change_of_volume_Å3_per_solute_atom": 5.6}, "ground_state": {"method": "r²SCAN", "program": "dft", "energy_above_hull_meV_per_atom": 11, "magnetic_order": "none"}, "notes_on_the_results": {"notes": ["One atom of Y took the place of one of Zr or Al or C in a supercell of 112 atoms that repeats every 8.8 Å, and the atoms were relaxed in the fixed cell. Each of nine unlike sites was calculated.", "Its heat of solution on Zr is −1.23 eV, counted from hcp Y (space group P6_3/mmc, ferromagnetic in r²SCAN, unlike the real metal; the moments lower that metal by about 40 meV per Y atom), so dissolving it gives off heat. That is for the growth of the host that favours the solute most, with a chemical potential, counted from the element at 0 K, of −2.16 eV for Zr, in equilibrium with elemental C, solid Al₄C₃ from the Materials Project and solid Zr₂Al₃C₄ from the Materials Project. The heat would be 0.09 eV on Al1, 0.83 eV on Al3, 1.74 eV on Al4, 1.75 eV on Al2, 3.78 eV on C3, 3.82 eV on C1, 3.90 eV on C4 and 4.20 eV on C2, in the growth that favours each. At saturation the heat on Zr is 0.64 eV, with chemical potentials, counted from the elements at 0 K, of −1.87 eV for Y and −2.16 eV for Zr, in equilibrium with elemental C, solid Al₄C₃ from the Materials Project, solid Zr₂Al₃C₄ from the Materials Project and solid YAl₃C₃ from the Materials Project. The higher the heat at saturation, the less dissolves.", "With the Y on Zr, relaxing moves the nearest atoms: 6 C by 0.07 Å outwards. The Y stays on the site, and as nearest neighbours has 6 C at 2.44 Å. By the cell's stress and the host's bulk modulus, each atom of Y would swell the crystal by 5.6 Å³, or 48% of a mean atom's volume. This state has no moments, and no run started with one on the solute.", "On Al1 the Y would change the volume by +13.5 Å³, and has 4 C at 2.15 to 2.37 Å. On Al3 it would change the volume by +14.1 Å³, and has 4 C at 2.14 to 2.36 Å. On Al4 it would change the volume by +13.7 Å³, and has 4 C at 2.21 to 2.40 Å. On Al2 it would change the volume by +13.3 Å³, and has 4 C at 2.21 to 2.42 Å. On C3 it would change the volume by +14.0 Å³, ends 1.56 Å off the site, and has 3 C at 2.28 to 2.45 Å and 1 Al at 2.72 Å.", "With the Y on C1, a check fails. Of the 67 atoms over 5.2 Å away, it moves 1 by more than the 0.5 Å that is allowed. The largest such move is Al's 0.62 Å, so the supercell may be too small for it, or the crystal unstable. That bears only on a much dearer site's figure.", "No site between the atoms was calculated. Each cell was relaxed again after the Y had been pushed 0.3 Å off its place, so that no symmetry could hold it. That lowered the cell's energy by 5.28 eV for the lone Y on C1, and the results above are for that form. A lower form may still have been missed. Zero-point motion and the entropy of vibrations are left out.", "Only the neutral solute was calculated. The host's bands only touch or overlap slightly, so the real crystal may have a gap, and a charged solute may then cost less.", "The remaining notes are on the crystal's structure and ground state.", "The ground state's bands, in r²SCAN, touch or overlap only slightly, and that functional can close a real gap."]}, "run_times": {"this_property": ["Choice of a supercell, 2 runs: 2 to 3 s each on 16 vCPUs (AMD EPYC).", "r²SCAN single point (16 atoms, 980 k-points): 46 s on 16 vCPUs (AMD EPYC).", "r²SCAN single point, 22 runs: from 35 s (16 atoms, 980 k-points) to 9.3 min (112 atoms, 140 k-points, spin-polarised) on 16 vCPUs (AMD EPYC), summing to 72 min.", "r²SCAN relaxation in a fixed cell, 31 runs (112 atoms, 18 k-points): from 36 s (5 steps) to 7.9 min (spin-polarised, 21 steps) on 16 vCPUs (AMD EPYC), summing to 55 min.", "Together these used 34 vCPU-hours.", "Its runs, timed or not, include those on the perfect crystal, but not any shared ones behind its elements' energies and its competing phases."]}}